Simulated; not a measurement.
{"formula": "Sr3In3Sn8", "space_group": "Immm", "property": "relaxed structure and formation energy", "method": {"name": "r²SCAN", "program": "dft", "known_error": "On alloys and other crystals with few anions or none in our tests, it missed measured formation enthalpies by 0.05 eV per atom and volumes by 1.5% on average. Its competing phases and elements may have used any of our builds. Put on one zero, their energies agreed within 0.13 meV per atom in nine of ten, but about one magnetic run in fifty ended in another state."}, "notes": ["The values with spin–orbit coupling rest on a further run, with no atom moved. All the others leave it out.", "The hull is built from a list of measured and predicted phases of these elements, in the same method. Most of those were relaxed by a learned potential and then loosely by DFT, which in a few left the potential's cell as it was.", "The states at the Fermi level are averaged over about 0.1 eV.", "A label such as Sr1 counts that element's sites, in the structure's order.", "The formation energy is relative to fcc Sr (ferromagnetic in r²SCAN, unlike the real metal; the moments lower that metal by about 8 meV per Sr atom), tetragonal In and grey Sn.", "Our list of phases has no other structure of this formula, so none was compared.", "r²SCAN puts grey tin, the reference for Sn, about 0.1 eV per atom too far below white tin, the metal (against the real difference in Mehl et al., arXiv:2010.07168). So a metal's formation energy can be about 0.1 eV too high for each Sn atom, as our fit to measured intermetallics also finds, with a wide scatter. That changes its energy above the hull only where elemental Sn is a competing phase."], "structure": {"cell": {"a": 5.391, "b": 11.424, "c": 13.712}, "sites": [["Sr", "2a", 0, 0, 0], ["Sr", "4i", 0, 0, 0.2992], ["In", "2d", 0.5, 0, 0.5], ["In", "4h", 0, 0.1758, 0.5], ["Sn", "8l", 0, 0.2726, 0.1406], ["Sn", "8l", 0, 0.3661, 0.3466]], "relaxed_in": "r²SCAN", "before_relaxation": {"source": "a calculated one from the Alexandria database", "space_group": "Immm", "cell": {"a": 5.317, "b": 11.841, "c": 13.571}, "sites": [["Sr", "2a", 0, 0, 0], ["Sr", "4i", 0, 0, 0.2967], ["In", "2d", 0.5, 0, 0.5], ["In", "4h", 0, 0.1699, 0.5], ["Sn", "8l", 0, 0.2731, 0.1425], ["Sn", "8l", 0, 0.3683, 0.3533]]}}, "values": {"formation_energy_eV_per_atom": -0.289, "energy_above_hull_meV_per_atom": 118, "cohesive_energy_eV_per_atom": 3.05, "band_gap_eV": 0.0, "states_at_fermi_level_per_eV_per_atom": 0.46, "unenhanced_sommerfeld_coefficient_mJ_per_K2_per_mol_of_atoms": 1.09, "density_g_per_cm3": 6.12, "volume_Å3_per_atom": 30.16, "magnetic_order": "none", "formation_energy_with_spin_orbit_eV_per_atom": -0.289, "band_gap_with_spin_orbit_eV": 0.0, "states_at_fermi_level_with_spin_orbit_per_eV_per_atom": 0.47, "dimensions_of_bonding": 3, "is_polar": false, "nearest_neighbours_Å": {"In–Sn": 3.02, "Sn–Sn": 3.02, "Sr–In": 3.41, "Sr–Sn": 3.66}, "neighbours": {"Sr1": "12 Sn (4 at 3.66 and 8 at 3.75 Å) and 2 Sr at 4.10 Å", "Sr2": "4 In (2 at 3.41 and 2 at 3.85 Å), 10 Sn (4 at 3.69, 2 at 3.80 and 4 at 3.83 Å) and 1 Sr at 4.10 Å [2 more Sn at 4.23 Å]", "In1": "4 Sn at 3.24 Å, 4 In at 3.36 Å and 4 Sr at 3.85 Å", "In2": "6 Sn (2 at 3.02 and 4 at 3.37 Å), 2 In at 3.36 Å and 2 Sr at 3.41 Å", "Sn1": "3 Sn (1 at 3.02 and 2 at 3.13 Å), 3 In (1 at 3.24 and 2 at 3.37 Å) and 4 Sr (1 at 3.66, 1 at 3.80 and 2 at 3.83 Å)", "Sn2": "4 Sn (1 at 3.02, 1 at 3.06 and 2 at 3.13 Å), 1 In at 3.02 Å and 4 Sr (2 at 3.69 and 2 at 3.75 Å) [1 more Sr at 4.23 Å]"}, "lowest_mixture_of_other_formulas": [{"formula": "SrInSn", "space_group": "P6_3/mmc", "share_of_atoms": 0.643, "formation_energy_eV_per_atom": -0.633, "structure_is_by_analogy": true}, {"formula": "Sn", "share_of_atoms": 0.357}], "energy_above_that_mixture_meV_per_atom": 118}, "notes_on_the_results": {"notes": ["DFT reaches this structure both by itself and after a learned potential has taken the relaxation's first steps. No distortion of lower symmetry was looked for, except any that an order of spins or orbitals brings, so the crystal may be unstable against one.", "No moments survive from a start with parallel spins."]}, "run_times": {"relaxation_and_ground_state": ["The learned potential PET-MAD, first guess at the structure, which DFT may not use (14 atoms): 15 s on 4 vCPUs (AMD EPYC).", "r²SCAN single point, 3 runs (14 atoms): from 10 s (81 k-points, light settings) to 26 s (24 k-points, spin-polarised) on 4 vCPUs (Intel Xeon), summing to 61 s.", "r²SCAN single point, 2 runs (14 atoms): 5 s (81 k-points, spin-polarised, light settings) and 15 s (288 k-points) on 16 vCPUs.", "r²SCAN relaxation, 3 runs (14 atoms): from 9 s (45 k-points, 5 steps) to 31 s (135 k-points, 8 steps) on 16 vCPUs, summing to 53 s.", "r²SCAN single point with band energies (14 atoms, 135 k-points, bands at 126 k-points): 14 s on 16 vCPUs (AMD EPYC).", "r²SCAN single point with density of states (14 atoms, 81 k-points, 648-point k-mesh for the density of states): 10 s on 16 vCPUs (AMD EPYC).", "r²SCAN+SOC single point with density of states (14 atoms, 81 k-points, 648-point k-mesh for the density of states): 40 s on 16 vCPUs (AMD EPYC).", "Together these used 42 vCPU-minutes."]}}